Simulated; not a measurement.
{"formula": "MgCoSn2V3(PO4)6", "space_group": "P1", "property": "Bader charges", "method": {"name": "r²SCAN+U (U = 2.3 eV on Co and 1 eV on V), with Bader's analysis of the density", "program": "our DFT code", "known_error": "In our tests on over 100 crystals, our DFT code's and VASP's mean charges of an element differed by 0.01 e in the median, and by about 0.3 e at most, in perchlorates, where our DFT code's match a calculation with all the electrons."}, "notes": ["Sites are numbered by element in the order of the structure's list, and are given only where an element's atoms differ by 0.05 e or more.", "A Bader charge is not an oxidation state: in a salt it's usually smaller, and in an alloy it also counts how the atoms share the space.", "Our own script averages the atoms' charges, and gives any maximum of the density on a bond between two like atoms of a non-metal or metalloid to those atoms.", "The values leave out spin–orbit coupling.", "The remaining notes are on the crystal's structure and ground state.", "In our tests on oxides, the gap in r²SCAN with a U missed measured ones by 0.5 eV on average, and was about as often too wide as too narrow.", "r²SCAN+U can choose the wrong magnetic order, or give one to a crystal that really has none."], "caution": "The crystal's structure or ground state is in some doubt; see the notes after the results.", "structure": {"cell": {"a": 8.268, "b": 8.467, "c": 9.086, "alpha": 63.09, "beta": 63.16, "gamma": 60.19}, "sites": [["Mg", "1a", 0.0087, 0.0056, -0.0039], ["Co", "1a", 0.9908, 0.7283, 0.8696], ["Sn", "1a", 0.4576, 0.0696, 0.8108], ["Sn", "1a", 0.8392, 0.5898, 0.2784], ["V", "1a", 0.1865, 0.9074, 0.2974], ["V", "1a", 0.4564, 0.2366, 0.4079], ["V", "1a", 0.6693, 0.4257, 0.7908], ["P", "1a", 0.0748, 0.1135, 0.6025], ["P", "1a", 0.2838, 0.5993, 0.1099], ["P", "1a", 0.3603, 0.5355, 0.5968], ["P", "1a", 0.5697, 0.0456, 0.1007], ["P", "1a", 0.7874, 0.8242, 0.593], ["P", "1a", 0.8522, 0.3171, 0.1066], ["O", "1a", 0.0417, 0.1492, 0.1354], ["O", "1a", 0.0831, 0.9527, 0.7768], ["O", "1a", 0.1153, 0.0489, 0.4565], ["O", "1a", 0.1176, 0.59, 0.078], ["O", "1a", 0.1645, 0.5523, 0.7314], ["O", "1a", 0.2108, 0.8074, 0.1093], ["O", "1a", 0.2397, 0.1834, 0.5577], ["O", "1a", 0.2927, 0.4737, 0.2922], ["O", "1a", 0.3553, 0.6741, 0.4178], ["O", "1a", 0.4449, 0.94, 0.1373], ["O", "1a", 0.4551, 0.328, 0.5771], ["O", "1a", 0.4731, 0.5542, 0.97], ["O", "1a", 0.4971, 0.1361, 0.2389], ["O", "1a", 0.4988, 0.5532, 0.6516], ["O", "1a", 0.5718, 0.1901, 0.9183], ["O", "1a", 0.5966, 0.9826, 0.5496], ["O", "1a", 0.6838, 0.2926, 0.2716], ["O", "1a", 0.7864, 0.8986, 0.0918], ["O", "1a", 0.7829, 0.6287, 0.6572], ["O", "1a", 0.7803, 0.8779, 0.742], ["O", "1a", 0.8356, 0.2866, 0.9585], ["O", "1a", 0.8541, 0.5136, 0.065], ["O", "1a", 0.8809, 0.2782, 0.6298], ["O", "1a", 0.9576, 0.8426, 0.4304]], "relaxed_in": "r²SCAN+U (U = 2.3 eV on Co and 1 eV on V)", "starting_structure": "a calculated one from the Materials Project"}, "values": {"mean_charges_e": {"Mg": 1.77, "Co": 1.48, "Sn": 1.53, "V": 2.17, "P": 3.89, "O": -1.51}, "charges_of_unlike_sites_e": {"V1": 2.1, "V2": 2.32, "V3": 2.09, "O1": -1.56, "O2": -1.58, "O3": -1.52, "O4": -1.51, "O5": -1.52, "O6": -1.59, "O7": -1.37, "O8": -1.46, "O9": -1.49, "O10": -1.53, "O11": -1.46, "O12": -1.52, "O13": -1.48, "O14": -1.48, "O15": -1.52, "O16": -1.49, "O17": -1.44, "O18": -1.57, "O19": -1.52, "O20": -1.5, "O21": -1.57, "O22": -1.51, "O23": -1.51, "O24": -1.49}, "mean_basin_volumes_Å3": {"Mg": 5.2, "Co": 10.0, "Sn": 23.5, "V": 7.6, "P": 2.8, "O": 15.3}}, "ground_state": {"method": "r²SCAN+U", "program": "our DFT code", "energy_above_hull_meV_per_atom": 59, "magnetic_order": "ferrimagnetic", "kind_of_order_is_decided_in_this_method": false}, "notes_on_the_results": {"notes": ["The remaining notes are on the crystal's structure and ground state.", "The magnetic order is undecided, since the lowest states are too close to rank with confidence."]}, "run_times": {"this_property": ["Our DFT code, r²SCAN+U single point with Bader charges (37 atoms, 80 k-points, spin-polarised): 4.2 min on 16 vCPUs (AMD EPYC)."]}}